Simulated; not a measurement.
{"film": "amorphous Ga–Zn oxide (Ga:Zn = 1:2)", "defect": "one H in an oxygen vacancy", "method": "Plane-wave PAW DFT in VASP 6.6.1, with the potentials In_d, Ga_d_GW, Zn, O and H, at 450 eV, in a periodic amorphous cell of about 72 metal atoms, made self-consistent at the one k-point (¼, ¼, ¼). Each run begins with a rough one in PBEsol, which in a charged cell gives a BRMIX warning, as it starts from neutral atoms. Every run is a single point at a structure that r²SCAN relaxed in our DFT code, in a cell that a learned potential had quenched. A defect's structure is a minimum from a search about one site. It needn't be the lowest there, nor its charge the stable one. The cell has one defect for about 100 O, and a uniform background cancels any charge. Its O are matched to the perfect film's by the least movement, which also names any vacant site, and a distance from the defect is from the nearest of that site and its H. r²SCAN and LAK are meta-GGAs, and HSE06 is a screened hybrid. A quadrupole coupling, as NMR sees it, is C_Q = eQV_zz/h, where V_zz is the largest principal value in size of the electric field gradient at the nucleus, with the atoms at rest and no spin. η is that tensor's asymmetry, from 0 to 1, and near 1 the sign of C_Q means little. Q is 2.85783 for ²H, −25.58 for ¹⁷O, 772 for ¹¹⁵In, 107 for ⁷¹Ga and 122 for ⁶⁷Zn, in mb (Pyykkö, Mol. Phys. 116, 1328, 2018), the last good to 8%. The cores are frozen, so their polarisation is left out. The atoms described are any H, any hydroxyl's O, the nearest metal to any H on metal and, where electrons are trapped, the nearby metal or pair of metals whose spheres gain most s electrons in r²SCAN. Beside an H, those must also match the metals that hold the electrons in our DFT code. If that leaves no O or no metal, the most changed one is added, which is that within 4 Å whose 1s level the defect moves most, up or down. In, Ga and Zn count as bonded to O within 2.65, 2.35 and 2.5 Å, and to H within 2.45, 2.2 and 2.25, and H to O within 1.3.", "film's_making": "The film is modelled by 7 cubic, periodic and stoichiometric cells of 156 atoms, with no surface and no hydrogen of their own. A learned potential cooled each from a melt, at 30 K/ps from 1,900 to 700 K, at no pressure. Most compositions were cooled more slowly, but those like this one then tend to crystallise. 1 more of this film's cells was dropped for beginning to crystallise. r²SCAN relaxed the cells to zero pressure, though a cube keeps a shear stress of about 1 GPa, and aged them: it put a vacancy (neutral, and +2) or a proton at each O, or a hydride beside each metal atom, relaxed, undid that and relaxed again, and kept any form that was over 0.04 eV lower with no O–O or metal–metal bond. A wider search can still find lower ones. A sputtered or ALD film isn't made so, and its structure may differ.", "known_errors": "Against PySCF's r²SCAN with all electrons in 11 small molecules, the gradients at In, Ga and Zn were on average 10 to 12% too small with the usual potentials, and 2 to 4% with semicore ones, which free the next s and p shells. With either they were about 4% too small at O, and 3% too large at H. In four cells of amorphous InGaZnO₄, semicore potentials raised In's by 10%, Ga's by 9% and Zn's by 4%. No value here is corrected for that. In five defects' cells with the usual potentials, a cutoff of 600 eV or four k-points moved an element's in r²SCAN by under 1% on average. No larger cell was tried, and no second code has repeated a film.", "lab_check": "Against seven measured couplings of Zn, Ga and O in crystalline oxides and hydroxides, r²SCAN's median miss was 20%, which misses our bar of 15%, LAK's 20% and HSE06's 18%. r²SCAN's were 20 to 26% too small at three Ga, 43% at the one Zn, and up to 17% too large at three O. With semicore potentials, which we tried afterwards, its median miss was 18%. We found none at In or H, or in a film.", "series": "Quadrupole couplings: single H atoms in oxygen vacancies in amorphous Ga–Zn oxide (Ga:Zn = 1:2)", "cell": {"name": "cell 3, site 124", "atoms_with_no_defect": "Ga24 Zn48 O84", "side_Å": 12.61, "film's_density_g/cm³": 5.14}, "charge": "+1", "hydrogen_is": "H on metal", "metals_about_the_vacant_site_in_the_perfect_film": "GaZn3", "atoms_within_4_Å_of_the_defect_or_described_below,_by_their_numbers_in_this_cell,_xyz_in_Å": "the vacant site: 0.83 0.39 0.28; H 155: 0.00 0.00 0.00; Ga 17: 0.80 -0.60 -1.28; Zn 34: -1.20 0.22 1.38; O 124: 1.48 2.11 1.22; Zn 43: 2.99 1.44 0.14; Zn 24: 1.15 0.93 2.65; O 111: 2.51 0.19 -1.51; O 74: 1.15 -2.39 -0.79; O 137: -0.18 -0.48 -2.80; O 149: -0.24 -0.48 2.84; O 110: -2.82 -0.49 0.69; O 90: -1.96 1.80 -1.37; O 76: -1.58 2.13 1.87; O 97: 0.69 2.28 -2.36; Ga 2: -3.18 0.53 -0.90; O 130: -1.20 -3.01 1.07; Zn 52: -1.55 3.08 0.10; Zn 59: -2.74 -2.27 -0.32; Ga 23: -0.26 -3.56 -0.44; Ga 11: 1.64 3.88 0.68; O 122: 3.48 -1.95 0.99; Ga 14: 2.19 1.46 -2.93; Ga 13: -1.06 2.04 -2.99; Zn 41: -1.73 -1.62 -2.98; Zn 49: -0.30 -2.56 2.82; O 128: 4.67 0.73 0.67; O 93: 3.20 3.43 -0.28; Ga 21: 2.93 -2.82 -0.49; O 133: 2.57 0.41 3.82; O 114: -3.30 -0.98 -1.92; O 150: -1.55 -3.23 -1.75", "nuclei": [{"nucleus": "²H of atom 155", "is": "an H on metal", "neighbours_(and_how_many_O_each_metal_has)": "Ga at 1.62 Å (3 O), Zn at 1.84 Å (3 O); nearest O at 2.77 and 2.85 Å", "C_Q_MHz": {"r²SCAN": 0.089, "LAK": 0.092, "HSE06": 0.092}, "η": {"r²SCAN": 0.03, "LAK": 0.03, "HSE06": 0.03}}, {"nucleus": "¹⁷O of atom 93", "is": "the most changed O within 4 Å", "neighbours_(and_how_many_O_each_metal_has)": "Ga at 1.89 Å (4 O), Zn at 1.99 Å (4 O), Zn at 2.00 Å (4 O), Zn at 2.05 Å (4 O)", "from_the_defect_Å": 3.89, "in_the_perfect_film": "Ga at 1.88 Å (4 O), Zn at 1.96 Å (4 O), Zn at 2.08 Å (4 O), Zn at 2.20 Å (4 O)", "moved_from_there_Å": 0.45, "in_the_perfect_film_in_r²SCAN": {"C_Q_MHz": 2.85, "η": 0.64}, "C_Q_MHz": {"r²SCAN": -2.09, "LAK": -1.99, "HSE06": -2.2}, "η": {"r²SCAN": 0.07, "LAK": 0.06, "HSE06": 0.06}}, {"nucleus": "⁷¹Ga of atom 17", "is": "the nearest metal to an H on metal", "neighbours": "O at 1.81, 1.89 and 1.90 Å; H at 1.62 Å; nearest metal Ga at 2.98 Å", "from_the_defect_Å": 1.62, "in_the_perfect_film": "O at 1.82, 1.87, 1.89 and 1.89 Å; nearest metal Zn at 2.89 Å", "moved_from_there_Å": 0.14, "in_the_perfect_film_in_r²SCAN": {"C_Q_MHz": -19.4, "η": 0.41}, "C_Q_MHz": {"r²SCAN": -12.2, "LAK": 12.2, "HSE06": -12.7}, "η": {"r²SCAN": 0.99, "LAK": 0.99, "HSE06": 0.96}}], "other_atoms_within_4_Å": {"columns": "the atom (and its neighbours), its distance from the defect in Å, C_Q in MHz in the perfect film in r²SCAN, the same here in r²SCAN, LAK and HSE06, and η here in r²SCAN", "rows": ["Zn 34 (3 O and 1 H, was 4 O) 1.84 21.2 -26.0 -26.2 -27.0 0.99", "O 124 (GaZn2, was Ga2Zn2) 2.06 3.74 5.30 4.95 5.47 0.71", "Zn 43 (4 O) 2.40 27.8 -24.1 -24.3 -25.1 0.35", "Zn 24 (4 O) 2.45 24.1 29.3 30.0 29.8 0.44", "O 111 (Ga2Zn2) 2.47 -1.49 -2.20 -2.09 -2.30 0.59", "O 74 (Ga3) 2.77 6.15 5.83 5.35 6.10 0.07", "O 137 (GaZn2) 2.85 -4.83 -4.36 -4.11 -4.55 0.83", "O 149 (Zn4) 2.90 -1.69 -1.54 -1.42 -1.62 0.81", "O 110 (GaZn3) 2.94 -1.99 -1.48 -1.44 -1.46 0.95", "O 90 (Ga2Zn) 2.99 5.77 5.90 5.49 6.08 0.37", "O 76 (GaZn3) 3.24 2.48 2.72 2.64 2.77 0.64", "O 97 (Ga2Zn) 3.25 4.32 4.29 3.93 4.47 0.91", "Ga 2 (4 O) 3.34 21.5 23.3 23.5 24.3 0.17", "O 130 (GaZn3) 3.41 3.05 3.06 2.95 3.14 0.91", "Zn 52 (4 O) 3.45 -4.5 3.6 3.7 3.7 0.35", "Zn 59 (5 O) 3.58 12.1 13.6 13.8 13.8 0.63", "Ga 23 (4 O) 3.60 10.4 9.6 -9.6 -10.1 0.99", "Ga 11 (4 O) 3.60 -3.9 18.0 18.0 18.6 0.24", "O 122 (Ga2Zn) 3.61 4.78 4.59 4.26 4.78 0.83", "Ga 14 (4 O) 3.65 18.4 17.5 17.6 18.5 0.97", "Ga 13 (4 O) 3.78 -18.5 -16.9 -17.0 -17.8 0.68", "Zn 41 (4 O) 3.81 15.9 15.7 16.1 16.4 0.35", "Zn 49 (5 O) 3.82 20.0 17.5 18.0 17.7 0.72", "O 128 (GaZn2) 3.88 5.43 5.36 5.03 5.52 0.61", "Ga 21 (4 O) 3.92 -12.6 -9.7 -9.7 -10.1 0.13", "O 133 (Zn4) 3.94 1.40 -1.78 -1.68 -1.84 0.32", "O 114 (GaZn3) 3.94 -2.68 -2.66 -2.53 -2.77 0.75", "O 150 (GaZn3) 3.99 -3.39 -3.34 -3.14 -3.47 0.96"]}, "run_times": ["r²SCAN ground state, with core levels and field gradients, in VASP, 2 runs (156 atoms): 485 to 603 s each on 16 vCPUs (AMD EPYC).", "LAK ground state, with core levels and field gradients, in VASP (156 atoms): 578 s on 16 vCPUs (Intel Xeon).", "HSE06 ground state, with core levels and field gradients, in VASP (156 atoms): 2,492 s on 16 vCPUs (AMD EPYC)."]}